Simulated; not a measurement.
{"formula": "CaAgSi2", "space_group": "Cmcm", "property": "plasma frequency and Fermi velocity", "method": {"name": "r²SCAN", "program": "The DFT code and BoltzTraP2 26.3.1", "known_error": "In our tests on 28 metals, its plasma frequencies missed the measured ones by 13% in the median and were mostly too high, most of all in the magnets Fe and FeSn, at 1.7 and 2.6 times the measured."}, "notes": ["BoltzTraP2 interpolated the bands from 568 irreducible k-points. The sums over the Fermi surface are at 300 K, without spin–orbit coupling. The plasma frequency is Drude's, unscreened. All electrons are taken to have one mean free path λ, which isn't calculated. Correlations that make electrons heavier are left out."], "structure": {"cell": {"a": 4.266, "b": 17.303, "c": 4.255}, "sites": [["Ca", "4c", 0, 0.1014, 0.25], ["Ag", "4c", 0, 0.7487, 0.25], ["Si", "4c", 0, 0.3347, 0.25], ["Si", "4c", 0, 0.4682, 0.25]], "relaxed_in": "r²SCAN", "starting_structure": "a calculated one, made by putting other elements into a structure from the Materials Project or the Crystallography Open Database and relaxing it with the learned potential PET-OMat"}, "values": {"plasma_frequency_eV": 4.14, "rms_fermi_velocity_1e5_m_per_s": 7.52, "resistivity_times_mean_free_path_1e-16_ohm_m2": 22.8, "lowest_plasma_frequency_eV": 3.13, "highest_plasma_frequency_eV": 4.65, "resistivity_times_mean_free_path_along_best_axis_1e-16_ohm_m2": 19.2, "resistivity_times_mean_free_path_along_worst_axis_1e-16_ohm_m2": 35.7}, "ground_state": {"method": "r²SCAN", "program": "dft", "energy_above_hull_meV_per_atom": 42, "magnetic_order": "none"}, "notes_on_the_results": {"notes": ["The plasma frequency is 4.65 eV along a, 4.49 along c and 3.13 along b, with a root mean square of 4.14. On their own k-mesh, these sums have 0.23 states per eV and atom at the Fermi level.", "The resistivity times λ is 19.2 × 10⁻¹⁶ Ω m² along c, 19.5 along a and 35.7 along b, with a harmonic mean of 22.8."]}, "run_times": {"this_property": ["r²SCAN single point with band energies (8 atoms, 270 k-points, bands at 88 k-points): 15 s on 4 vCPUs (AMD EPYC).", "r²SCAN single point with band energies, 4 runs (8 atoms, 270 k-points): from 6 s (bands at 238 k-points) to 10 s (bands at 320 k-points) on 16 vCPUs (AMD EPYC), summing to 34 s.", "BoltzTraP2, band interpolation and Boltzmann transport, 3 runs (8 atoms, 4 bands): from 6 s (238 irreducible k-points) to 8 s (568 irreducible k-points) on 4 vCPUs (AMD EPYC), summing to 21 s.", "Together these used 11 vCPU-minutes."]}}